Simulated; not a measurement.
{"formula": "Ni14ZnGa", "space_group": "Amm2", "property": "orbital make-up of the electronic states", "method": {"name": "r²SCAN, with Löwdin's projections of the states", "program": "our DFT code", "known_error": "In our tests on 61 crystals, our DFT code and VASP agreed within 0.05 eV on a centre and 1 point on a share nine times in ten, but another choice of orbitals often changes a share by 10 to 60% of itself, and typically moves a centre by 0.1 eV, or by 0.3 for an early metal's d and 0.7 for a metal's p."}, "notes": ["Our DFT code projects the states on free atoms' orbitals, made orthogonal by Löwdin's method, and our own script averages over energy, so counts and shares are approximate.", "A shell's centre is the mean energy of the middle 80% of its filled states, over all its element's atoms, and its marks are the means around their 10% and 90% points. Its count includes its share of the bonds, so a formally empty shell has one too.", "In our tests against measurement (in arXiv:1505.05245 and arXiv:2007.11150), r²SCAN put the d states of Zn and Cd 1.6 to 3.2 eV too high.", "Energies are from the Fermi level, and states are counted down to −12 eV, or −17 for Zn 3d, Ga 4s and Ga 4p. A shell may have gaps between its marks, so its centre is a mean and needn't be a level. Weight in a distant band can pull a mark far out, and the centre too.", "Densities of states are of both spins, and are converged to about 5%, except beside narrow peaks and in dips. Those at the Fermi level are averaged over about 0.1 eV, so beside a steep edge they take in its tail.", "The rest of the states lies in shells that aren't named, such as most elements' outer s, or in no orbital, as between the atoms. Most metals' empty p shells aren't projected on, so their neighbours' counts and shares take in part of that weight.", "The remaining notes are on the crystal's structure and ground state.", "r²SCAN can give a metal moments that are too large, or that the real one lacks, and can choose the wrong order."], "values": {"filled_shells": {"Ni 3d": {"electrons_per_atom": 8.8, "centre_eV": -2.22, "lower_mark_eV": -4.2, "upper_mark_eV": -0.7}, "Zn 3d": {"electrons_per_atom": 9.9, "centre_eV": -7.71, "lower_mark_eV": -7.9, "upper_mark_eV": -6.9}, "Ga 4s": {"electrons_per_atom": 1.3, "centre_eV": -8.01, "lower_mark_eV": -10.3, "upper_mark_eV": -2.8}, "Ga 4p": {"electrons_per_atom": 2.9, "centre_eV": -4.65, "lower_mark_eV": -7.7, "upper_mark_eV": -1.5}}, "states_at_the_fermi_level_per_eV_per_atom": 1.03, "mean_states_per_eV_per_atom_in_ranges_from_the_fermi_level": {"−1.5 to 0 eV": 1.77, "−0.3 to 0 eV": 1.02, "0 to 0.3 eV": 1.06, "0 to 1.5 eV": 0.59}, "shares_at_the_fermi_level_percent": {"Ni 3d": 91, "Ga 4p": 1, "the rest": 7}, "states_at_the_fermi_level_per_eV_per_atom_of_its_element": {"Ni 3d": 1.07, "Zn 3d": 0.013, "Ga 4s": 0.067, "Ga 4p": 0.23}}, "structure": {"cell": {"a": 8.117, "b": 4.999, "c": 8.526}, "sites": [["Ni", "2a", 0, 0, 0.0001], ["Ni", "2a", 0, 0, 0.5002], ["Ni", "4c", 0.2468, 0, 0.1677], ["Ni", "4c", 0.2479, 0, 0.6676], ["Ni", "4d", 0, 0.2497, 0.7496], ["Ni", "4e", 0.5, 0.2497, 0.0868], ["Ni", "8f", 0.2467, 0.2498, 0.9186], ["Zn", "2b", 0.5, 0, 0.3377], ["Ga", "2b", 0.5, 0, 0.838]], "relaxed_in": "r²SCAN", "starting_structure": "a calculated one from the Alexandria database"}, "ground_state": {"method": "r²SCAN", "program": "our DFT code", "energy_above_hull_meV_per_atom": 48, "magnetic_order": "ferromagnetic"}, "notes_on_the_results": {"notes": ["Within 1.5 eV of the Fermi level the density of states, per eV and atom and averaged over about 0.1 eV, is highest (2.89) at −1.10 eV. Within 1.5 eV of the Fermi level it is lowest (0.29) at the upper end of that range."]}, "run_times": {"this_property": ["Our DFT code, r²SCAN single point with density of states (16 atoms, 320 k-points, 1,800-point k-mesh for the density of states, spin-polarised): 8.1 min on 16 vCPUs (Intel Xeon)."]}}